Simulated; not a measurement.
{"formula": "Lu5In3", "space_group": "P6_3/mcm", "property": "relaxed structure and ground state", "method": {"name": "B3LYP", "program": "dft", "in_general": "The crystal is relaxed with density functional theory in a plane-wave PAW code, using B3LYP, a hybrid functional that was fitted to molecules, with a fifth of exact exchange, with spin. DFT starts from a learned potential's guess (PET-MAD or PET-OMat) where that lies near the starting structure, and from the starting structure too where the guess goes far. A few collinear magnetic orders are tried wherever a moment survives, and the relaxation keeps the starting symmetry unless such an order lowers it. All this is at 0 K, for perfectly ordered crystals, without zero-point energy, spin–orbit coupling, a Hubbard U or long-range dispersion forces. Here r²SCAN relaxes each crystal first and searches its magnetic orders. B3LYP then relaxes it again on a coarser k-mesh, and its energy is corrected to the usual mesh by the change that r²SCAN shows between the two. In HSE06, where we tested it, that leaves an error of about 2 meV per atom in an insulator, and up to 20 in a metal. Where both functionals give a crystal no moments and a gap of over 0.15 eV, and r²SCAN shows that the coarser mesh displaces its structure, that is corrected in the same way."}, "notes": ["B3LYP began from r²SCAN's result, and ran on a coarser k-mesh. Its energy is corrected to the usual mesh by the change that r²SCAN shows between the two, which in a metal leaves it uncertain by 5 to 20 meV per atom."], "structure": {"cell": {"a": 8.905, "c": 6.518}, "sites": [["Lu", "4d", "1/3", "2/3", 0], ["Lu", "6g", 0.2347, 0, 0.25], ["In", "6g", 0.598, 0, 0.25]], "relaxed_in": "B3LYP", "starting_structure": "a calculated one from the Materials Project", "before_relaxation": {"space_group": "P6_3/mcm", "cell": {"a": 8.863, "c": 6.501}, "sites": [["Lu", "4d", "1/3", "2/3", 0], ["Lu", "6g", 0.2491, 0, 0.25], ["In", "6g", 0.6073, 0, 0.25]]}}, "values": {"volume_Å3_per_atom": 27.98, "density_g_per_cm3": 9.05, "formation_energy_eV_per_atom": -0.416, "band_gap_eV": 0.0, "magnetic_order": "none"}, "notes_on_the_results": {"notes": ["Relaxed Lu₅In₃: space group P6_3/mcm, 16 atoms in the primitive cell, 27.98 Å³ per atom, 9.05 g/cm³", "Neighbours: Lu1 has 6 In at 3.17 Å and 8 Lu (2 at 3.26 and 6 at 3.85 Å). Lu2 has 5 In (2 at 3.11, 1 at 3.24 and 2 at 3.58 Å) and 10 Lu (2 at 3.62, 4 at 3.85 and 4 at 3.87 Å). In has 9 Lu at 3.11 to 3.58 Å and 2 In at 3.70 Å.", "Formation energy: −0.416 eV per atom, from hcp Lu (space group P6_3/mmc, ferromagnetic in the lowest state that our search found in B3LYP, unlike the real metal) and tetragonal In (space group I4/mmm).", "Magnetism: no moments. No lower state with moments came from a search in r²SCAN.", "r²SCAN had relaxed the crystal to 26.83 Å³ per atom.", "Band gap (B3LYP): none, so it is a metal."]}, "run_times": {"this_calculation": ["r²SCAN single point, 9 runs (16 atoms): from 10 s (36 k-points) to 63 s (288 k-points) on 4 vCPUs, summing to 6.3 min.", "r²SCAN single point, 10 runs: from 25 s to 2.0 min (both of those: 16 atoms, 96 k-points, spin-polarised, light settings) on 16 vCPUs, summing to 11 min.", "r²SCAN relaxation (16 atoms, 150 k-points, 5 steps): 23 s on 16 vCPUs (Intel Xeon).", "B3LYP relaxation (16 atoms, 36 k-points, 5 steps): 7.6 min on 32 vCPUs (AMD EPYC).", "Together these used 7.5 vCPU-hours."]}}